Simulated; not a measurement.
{"formula": "Zr4ZnSi", "space_group": "P4/mcc", "property": "plasma frequency and Fermi velocity", "method": {"name": "r²SCAN", "program": "The DFT code and BoltzTraP2 26.3.1", "known_error": "In our tests on 28 metals, its plasma frequencies missed the measured ones by 13% in the median and were mostly too high, most of all in the magnets Fe and FeSn, at 1.7 and 2.6 times the measured."}, "notes": ["BoltzTraP2 interpolated the bands from 1452 irreducible k-points. The sums over the Fermi surface are at 300 K, without spin–orbit coupling. The plasma frequency is Drude's, unscreened. All electrons are taken to have one mean free path λ, which isn't calculated. Correlations that make electrons heavier are left out."], "structure": {"cell": {"a": 6.696, "c": 5.284}, "sites": [["Zr", "8m", 0.1583, 0.3504, 0], ["Zn", "2a", 0, 0, 0.25], ["Si", "2c", 0.5, 0.5, 0.25]], "relaxed_in": "r²SCAN", "starting_structure": "a calculated one from the Alexandria database"}, "values": {"plasma_frequency_eV": 3.25, "rms_fermi_velocity_1e5_m_per_s": 2.8, "resistivity_times_mean_free_path_1e-16_ohm_m2": 14.4, "lowest_plasma_frequency_eV": 2.88, "highest_plasma_frequency_eV": 3.89, "resistivity_times_mean_free_path_along_best_axis_1e-16_ohm_m2": 10.9, "resistivity_times_mean_free_path_along_worst_axis_1e-16_ohm_m2": 17.2}, "ground_state": {"method": "r²SCAN", "program": "dft", "energy_above_hull_meV_per_atom": 23, "magnetic_order": "none"}, "notes_on_the_results": {"notes": ["The plasma frequency is 2.88 eV in the ab plane and 3.89 along c, with a root mean square of 3.25. On their own k-mesh, these sums have 1.02 states per eV and atom at the Fermi level.", "The resistivity times λ is 17.2 × 10⁻¹⁶ Ω m² in the ab plane and 10.9 along c, with a harmonic mean of 14.4."]}, "run_times": {"this_property": ["r²SCAN single point with band energies (12 atoms, 180 k-points, bands at 42 k-points): 19 s on 4 vCPUs (AMD EPYC).", "r²SCAN single point with band energies, 8 runs (12 atoms, 180 k-points): from 11 s (bands at 100 k-points) to 40 s (bands at 1,452 k-points) on 16 vCPUs (AMD EPYC), summing to 2.5 min.", "BoltzTraP2, band interpolation and Boltzmann transport, 5 runs (12 atoms, 10 bands): from 3 s (42 irreducible k-points) to 19 s (1,452 irreducible k-points) on 4 vCPUs (AMD EPYC), summing to 34 s.", "Together these used 43 vCPU-minutes."]}}